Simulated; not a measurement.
{"formula": "Ag2SnGeS4", "space_group": "Pmn2_1", "property": "surface energy and band edges", "of": {"face": "(1 2 0)", "termination": "Sn, with AgS2 at 0.42 Å and S at 1.69 Å beneath it as cut"}, "method": {"name": "r²SCAN on a slab, with HSE06 for the band edges that are marked so", "program": "dft", "known_error": "In our tests on ten faces, ionisation energies were on average 0.4 eV off in HSE06 and 0.8 in r²SCAN, and up to 1.1 and 1.7 too low (MgO), and seven faces' affinities 0.3 and 0.4 eV off on average, and up to 0.9 and 1.2; the surface energy is untested."}, "notes": ["The cut isn't flat, but goes round some atoms.", "The cut breaks 6.6 Ag–S (2.59 to 2.64 Å) and 1.6 Sn–S (2.79 Å) bonds per nm², for the two new faces together.", "The slab is bare and stoichiometric. A learned potential (PET-OMat) chose its cut and starting positions, from which r²SCAN relaxed it, with its middle held. A reconstruction may have been missed.", "The values leave out spin–orbit coupling.", "The remaining notes are on the crystal's structure and ground state.", "r²SCAN puts Cu's and Ag's filled d levels too high, so such a compound's gap is typically 0.6 to 1.1 eV too narrow, and can close."], "structure": {"cell": {"a": 9.177, "b": 6.549, "c": 6.229}, "sites": [["Ag", "4b", 0.2464, 0.2007, 0], ["Sn", "2a", 0, 0.7357, 0.0324], ["Ge", "2a", 0, 0.3385, 0.4964], ["S", "2a", 0, 0.347, 0.1324], ["S", "2a", 0, 0.663, 0.6123], ["S", "4b", 0.2037, 0.1863, 0.5945]], "relaxed_in": "r²SCAN", "starting_structure": "a calculated one from the Alexandria database", "slab": {"atoms": 96, "thickness_A": 18.5, "surface_cell": {"a": 6.23, "b": 19.49, "gamma": 90.0}}}, "values": {"surface_energy_J_per_m2": 0.18, "ionisation_energy_eV": 5.5, "electron_affinity_eV": 3.73, "ionisation_energy_hse06_eV": 5.74, "electron_affinity_hse06_eV": 3.55, "gap_at_face_eV": 1.77, "tensile_surface_stress_averaged_over_directions_N_per_m": 0.4, "outer_atoms_move_out_from_slab_middle_A": {"Sn": -0.1}}, "ground_state": {"method": "r²SCAN", "program": "dft", "energy_above_hull_meV_per_atom": 11, "magnetic_order": "none"}, "run_times": {"this_property": ["The learned potential PET-OMat, first guess at the structure, which DFT may not use (16 atoms): 13 s on 4 vCPUs (AMD EPYC).", "The learned potential PET-OMat, screening and relaxations of candidate slabs, 3 runs (at most 128 atoms): from 68 s (1 face) to 7.8 min (12 faces) on 16 vCPUs (AMD EPYC), summing to 11 min.", "r²SCAN relaxation in a fixed cell, 5 runs (cell with vacuum): from 23 s (32 atoms, 6 k-points, 6 steps) to 63 s (96 atoms, 3 k-points, 6 steps) on 16 vCPUs (AMD EPYC), summing to 3.0 min.", "r²SCAN single point, 5 runs (cell with vacuum): from 12 s (64 atoms, 2 k-points) to 96 s (96 atoms, 8 k-points) on 16 vCPUs, summing to 3.2 min.", "r²SCAN single point, 5 runs: from 16 s (16 atoms, 40 k-points) to 45 s (32 atoms, 12 k-points, cell with vacuum) on 4 vCPUs (AMD EPYC), summing to 2.0 min.", "r²SCAN single point with band energies, 2 runs (cell with vacuum): 48 s (48 atoms, 12 k-points, bands at 14 k-points) and 3.4 min (96 atoms, 8 k-points, bands at 10 k-points) on 16 vCPUs.", "r²SCAN single point with band energies (16 atoms, 24 k-points, bands at 1 k-point): 12 s on 4 vCPUs (AMD EPYC).", "HSE06 single point with band energies (16 atoms, 24 k-points, bands at 9 k-points): 30 s on 16 vCPUs (AMD EPYC).", "HSE06 single point, 2 runs (cell with vacuum): 40 s (32 atoms, 4 k-points) and 95 s (64 atoms, 2 k-points) on 16 vCPUs (AMD EPYC).", "Together these used 6.7 vCPU-hours.", "These runs were for 3 cuts of its faces together."]}}